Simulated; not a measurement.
{"formula": "NdYbS3", "space_group": "Cmcm", "property": "Bader charges", "method": {"name": "r²SCAN, with Bader's analysis of the density", "program": "our DFT code", "known_error": "In our tests on ten compounds of lanthanides with 4f in the core, our DFT code's charge on the lanthanide was 0.03 to 0.08 e higher than VASP's, and no other element's differed by more."}, "notes": ["A Bader charge is not an oxidation state: in a salt it's usually smaller, and in an alloy it also counts how the atoms share the space.", "Our own script averages the atoms' charges, and gives any maximum of the density on a bond between two like atoms of a non-metal or metalloid to those atoms.", "Electrons between the atoms, as in an electride, count as an atom's unless the density has a maximum there.", "The values leave out spin–orbit coupling.", "The remaining notes are on the crystal's structure and ground state.", "Nd is calculated as trivalent, with its 4f electrons held in the core, so their moment and levels are left out. Its PAW file is pslibrary's, regenerated with an added f projector that was set by agreement with VASP.", "r²SCAN binds trivalent Yb too weakly, by about 0.6 eV for each Yb atom beyond its usual error, and divalent YbCl₂ by 0.4, in our tests against measurement. It also puts Yb's filled 4f levels too high, which narrows the gap of a compound of divalent Yb or closes it.", "The ground state's values with spin–orbit coupling are our DFT code's without it, plus the changes that VASP finds in r²SCAN, since our DFT code can't add it with our PAW files that hold 4f electrons in the core.", "r²SCAN can give a metal moments that are too large, or that the real one lacks, and can choose the wrong order."], "caution": "The crystal's structure or ground state is in some doubt; see the notes after the results.", "structure": {"cell": {"a": 3.894, "b": 12.595, "c": 9.509}, "sites": [["Nd", "4c", 0, 0.2526, 0.25], ["Yb", "4a", 0, 0, 0], ["S", "4c", 0, 0.9128, 0.25], ["S", "8f", 0, 0.3569, 0.5654]], "relaxed_in": "r²SCAN", "starting_structure": "a calculated one from the Materials Project"}, "values": {"mean_charges_e": {"Nd": 1.97, "Yb": 1.85, "S": -1.27}, "mean_basin_volumes_Å3": {"Nd": 18.8, "Yb": 14.2, "S": 27.8}}, "ground_state": {"method": "r²SCAN", "program": "our DFT code", "energy_above_hull_meV_per_atom": 19, "magnetic_order_without_the_4f_moments_of_Nd": "antiferromagnetic"}, "notes_on_the_results": {"notes": ["The remaining notes are on the crystal's structure and ground state.", "Two compounds that might be among its lowest competing phases, NdYb₃S₆ (from the Materials Project, space group P2_1/m, with 20 atoms in its primitive cell) and Nd₄Yb₁₁S₂₂ (structure by analogy, space group C2/m, with 37 atoms in its primitive cell), went uncalculated, so the energy above the hull may be too low.", "One structure of this formula that might lie lower, NdYbS₃ (structure by analogy, space group P2_1/m, with 40 atoms in its primitive cell), went uncalculated, so the energy above the hull may be too low.", "With an open 4f shell on Yb, the crystal may really have a gap: in our tests r²SCAN left none in NaYbS₂, to which HSE06 gave 2.2 eV.", "Spin–orbit coupling takes the ground state's density of states at the Fermi level from 0.16 to 0.24 per eV per atom."]}, "run_times": {"this_property": ["Our DFT code, r²SCAN single point with Bader charges (20 atoms, 320 k-points, spin-polarised): 23 min on 16 vCPUs (AMD EPYC)."]}}